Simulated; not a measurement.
{"material": "amorphous Zr₇₆Si₂₄ oxynitride with 32% N", "nominal_atomic_percent": {"N": 20.25, "O": 43.04, "Si": 8.81, "Zr": 27.9}, "how_its_cells_were_made": "The learned potential PET-MAD-S 1.6 cooled 6 melts of about 98 atoms (starting temperature 3800 to 4400 K) at 83 to 260 K/ps, with its pressure corrected to DFT's, to 45% of their starting temperature, and then to 300 K in a few ps. VASP, in r²SCAN+rVV10 without spin, then relaxed each glass's atoms and volume at 0 K. Springs kept the hot anions from pairing. So fast a quench leaves more disorder than a real glass has, and the composition may really crystallise or unmix.", "cell": "Number 2 of 6. One cell's values scatter about the glass's.", "atoms_in_the_cell": {"N": 20, "O": 42, "Si": 8, "Zr": 28}, "structure": {"method": "A learned potential's quench, last relaxed in r²SCAN+rVV10 by our DFT code.", "cubic_cell_side_angstrom": 10.711, "positions_angstrom": {"N": [[10.24, 3.57, 8.25], [4.69, 4.49, 3.44], [1.8, 2.2, 3.12], [7.92, 0.3, 1.91], [7.81, 4.82, 5.21], [0.73, 6.07, 7.9], [5.96, 10.59, 10.55], [5.75, 0.54, 7.58], [4.02, 1.01, 4.03], [4.93, 9.47, 5.07], [0.36, 8.04, 1.88], [1.37, 1.87, 9.77], [3.02, 7.65, 6.36], [1.43, 2.61, 5.88], [5.95, 9.03, 2.41], [2.46, 4.25, 9.2], [4.0, 1.65, 9.43], [2.68, 10.55, 6.57], [8.67, 6.07, 8.31], [7.84, 5.55, 2.66]], "O": [[0.26, 7.51, 4.92], [5.88, 2.69, 1.74], [3.69, 4.93, 7.05], [10.56, 0.74, 8.14], [7.97, 6.49, 0.06], [0.34, 3.69, 1.48], [7.88, 9.9, 8.6], [5.84, 6.59, 8.41], [5.2, 6.25, 1.33], [9.82, 8.67, 7.52], [10.25, 8.46, 10.26], [8.31, 8.0, 3.21], [9.75, 2.74, 4.46], [2.55, 5.62, 2.05], [3.3, 9.9, 9.98], [2.84, 3.15, 0.79], [3.88, 0.63, 1.39], [1.51, 8.93, 8.62], [9.66, 1.79, 10.56], [3.83, 7.08, 3.51], [5.13, 4.33, 9.51], [5.05, 2.68, 6.18], [8.49, 2.98, 2.29], [10.38, 0.14, 5.18], [7.1, 4.06, 7.71], [5.77, 6.83, 5.36], [10.37, 0.53, 2.54], [10.45, 4.82, 5.69], [2.4, 9.29, 4.29], [7.14, 1.78, 9.33], [6.96, 2.02, 4.28], [7.65, 10.33, 5.13], [2.09, 5.18, 4.88], [0.82, 10.4, 0.51], [2.62, 6.7, 10.24], [10.47, 5.41, 10.35], [8.4, 1.61, 6.66], [8.15, 7.54, 5.79], [8.02, 3.89, 10.67], [10.57, 5.55, 3.03], [2.85, 8.67, 1.76], [7.85, 8.86, 0.52]], "Si": [[6.68, 0.23, 8.93], [10.15, 5.28, 8.7], [2.81, 2.75, 9.89], [4.15, 5.8, 2.49], [4.29, 0.36, 10.54], [3.36, 9.2, 5.74], [10.49, 2.08, 9.15], [6.8, 9.95, 1.24]], "Zr": [[5.52, 2.61, 8.04], [3.9, 5.84, 8.84], [1.71, 8.58, 0.09], [9.84, 9.54, 1.4], [9.2, 6.34, 4.35], [7.5, 2.0, 0.71], [8.72, 8.07, 9.24], [3.89, 6.04, 5.36], [1.67, 4.99, 0.31], [0.82, 1.65, 1.26], [7.01, 5.12, 9.52], [1.57, 4.3, 6.94], [6.79, 3.91, 3.46], [6.76, 8.6, 4.58], [5.64, 0.87, 5.48], [7.02, 7.16, 1.7], [7.1, 6.06, 6.68], [2.05, 0.11, 8.46], [8.99, 3.47, 6.35], [8.79, 1.09, 3.82], [1.75, 0.93, 4.88], [3.93, 2.47, 2.65], [0.75, 3.83, 3.97], [9.24, 4.73, 1.36], [1.57, 7.43, 3.3], [0.9, 7.78, 6.95], [9.24, 10.52, 6.77], [4.03, 9.78, 2.98]]}}, "density": {"method": "The volume that VASP's r²SCAN+rVV10 gave after the learned potential's quench.", "known_error": "It was 4% from the measured density (root mean square) in 45 oxide glasses and dense films.", "g_per_cm3": 5.04}, "thermal_conductivity": {"method": "Calculated by the harmonic theory of Allen and Feldman, in r²SCAN+rVV10 without spin, by our plane-wave PAW DFT code. That relaxed the cell's atoms again at its volume, to 0.003 eV/Å, and found its force constants by perturbation theory, at 500 eV and Γ. They were interpolated to 4×4×4 wavevectors, with the long-ranged forces of the Born charges. A mode's diffusivity sums its couplings to the others by the heat flux, and we gave that sum's delta function a Gaussian's standard deviation of 1.3 meV, which is four spacings of the lower half of the modes. The modes have Bose–Einstein statistics, and the structure is frozen at every temperature. Anharmonicity, the long free paths of sound waves, any electrons' heat and a film's interfaces are left out.", "known_error": "It usually reads low, and it failed its check on films. For about 55 bulk oxide glasses at room temperature, it gave a median 0.8 of the measured value, and 0.65 to 1.1 for eight in ten. About a quarter of those were measured as diffusivities, which we multiplied by our own heat capacities. For 19 oxide and nitride films the median was 0.8 too, but that range was 0.5 to 1.6, and it predicted the changes between one laboratory's films no better than assuming none. In–Zn and In–Ga–Zn oxides read 0.45 to 0.75, and no oxide of Hf or Zr could be checked. Other temperatures are nearly unchecked, and the cold values can be much lower still, as Si₃N₄'s was at 100 K.", "at_300_k_w_per_m_k": 0.937, "along_x_y_and_z_at_300_k_w_per_m_k": [0.97, 0.919, 0.922], "by_temperature_w_per_m_k": {"100 K": 0.438, "150 K": 0.628, "200 K": 0.767, "250 K": 0.866, "300 K": 0.937, "400 K": 1.03, "500 K": 1.08, "600 K": 1.11}}, "dielectric_response": {"method": "Perturbation theory in r²SCAN+rVV10 by our DFT code, on a shifted 2×2×2 mesh, with the ions' part from the harmonic modes at Γ. One soft mode can dominate that part in a cell.", "known_error": "These weren't themselves checked against measurements. In 356 oxide cells both constants were a median 2% above those of a method in VASP, whose static constant erred by about 25% against measured oxides. That one was 1.6 to 1.8 times too high for five of nine films with much La or Zr, and only 0.4 to 0.6 of the four highest measured constants, those of Nb₂O₅, SrTa₂O₆, LaLuO₃ and a bismuth borate.", "electronic_dielectric_constant": 5.16, "static_dielectric_constant": 20.6, "mean_born_charges_e": {"N": -3.01, "O": -2.55, "Si": 3.43, "Zr": 5.0}}, "notes_on_the_results": {"remarks": ["1 of the 6 melts showed Bragg peaks at first, and ended amorphous only when cooled again, faster."]}, "run_times": ["r²SCAN+rVV10 relaxation, perturbation theory with a field and Allen–Feldman sums in our DFT code (98 atoms): 448 s on 16 vCPUs (AMD EPYC)."]}